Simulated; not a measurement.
{"material": "amorphous Ge₂₅Si₆Te₄₁Se₂₈", "nominal_atomic_percent": {"Ge": 25.0, "Se": 28.0, "Si": 6.0, "Te": 41.0}, "how_its_cells_were_made": "A learned potential (a NEP) cooled 6 melts of about 100 atoms (starting temperature 1200 K) at 0.7 K/ps, under 0.3 GPa, and another, PET-MAD, annealed them. VASP, in r²SCAN+rVV10 without spin, then relaxed each glass's atoms and volume at 0 K. The melts were cooled under a load, which was chosen to bring six trial glasses near their measured densities. So fast a quench leaves more disorder than a real glass has, and the composition may really crystallise or unmix.", "cell": "Number 2 of 6. One cell's values scatter about the glass's.", "atoms_in_the_cell": {"Ge": 25, "Se": 28, "Si": 6, "Te": 41}, "structure": {"method": "A learned potential's quench, last relaxed in r²SCAN+rVV10 by our DFT code.", "cubic_cell_side_angstrom": 14.962, "positions_angstrom": {"Ge": [[6.14, 9.4, 4.98], [8.69, 3.39, 6.76], [6.24, 11.0, 0.1], [4.09, 5.39, 0.72], [12.18, 9.93, 12.79], [12.54, 2.46, 4.63], [3.08, 4.5, 12.29], [2.82, 1.6, 5.26], [9.15, 1.66, 9.65], [4.49, 1.13, 12.03], [8.09, 10.96, 3.8], [0.36, 4.57, 6.09], [12.06, 11.17, 4.13], [10.07, 7.14, 14.28], [11.81, 13.68, 4.6], [10.18, 12.82, 10.57], [11.5, 5.58, 2.69], [13.78, 12.24, 6.97], [12.43, 6.35, 14.13], [0.08, 3.78, 10.0], [7.19, 7.32, 7.87], [2.05, 1.23, 12.19], [4.51, 9.89, 8.78], [9.0, 9.04, 10.23], [13.37, 13.4, 0.47]], "Se": [[5.18, 3.38, 12.29], [10.23, 9.83, 3.42], [13.53, 0.12, 3.55], [6.15, 8.61, 9.88], [5.79, 3.91, 4.44], [3.36, 6.41, 13.68], [6.18, 1.1, 2.45], [9.23, 9.56, 7.7], [9.24, 3.42, 11.56], [8.13, 12.9, 9.28], [2.71, 9.47, 0.19], [13.92, 3.82, 7.87], [10.41, 9.54, 14.3], [0.96, 0.77, 6.52], [8.8, 12.61, 5.56], [8.37, 1.29, 5.57], [12.59, 10.31, 6.32], [6.36, 4.69, 0.78], [14.53, 3.76, 4.02], [8.08, 6.67, 12.92], [10.04, 6.76, 9.69], [6.3, 8.76, 0.95], [10.6, 2.9, 7.99], [4.89, 0.59, 6.06], [3.22, 3.32, 1.54], [3.56, 6.81, 2.56], [0.5, 12.29, 5.26], [1.41, 3.2, 13.32]], "Si": [[8.2, 11.51, 7.45], [8.66, 5.53, 10.99], [6.31, 1.68, 4.67], [4.17, 8.87, 1.83], [0.52, 14.49, 4.68], [5.4, 3.24, 2.25]], "Te": [[2.91, 4.17, 5.9], [2.91, 13.59, 9.48], [6.33, 5.44, 9.68], [14.75, 7.16, 5.91], [11.47, 6.1, 5.29], [4.89, 7.11, 6.29], [9.16, 12.6, 13.08], [10.02, 14.84, 3.07], [11.34, 0.16, 10.8], [12.65, 3.8, 13.69], [5.21, 0.14, 9.76], [10.89, 13.07, 1.14], [11.29, 3.05, 2.27], [2.03, 5.55, 10.14], [8.75, 5.53, 5.26], [8.18, 0.32, 12.98], [0.42, 12.28, 1.69], [6.94, 11.13, 12.53], [5.65, 11.4, 6.9], [3.53, 11.23, 10.79], [14.22, 0.74, 14.67], [13.11, 12.32, 13.04], [12.6, 3.97, 10.97], [6.52, 3.11, 8.24], [13.49, 6.77, 1.5], [12.16, 14.27, 7.14], [3.75, 11.79, 14.84], [4.0, 10.44, 3.74], [2.33, 0.15, 3.09], [13.87, 7.54, 8.52], [0.91, 1.3, 9.9], [14.72, 12.17, 9.39], [13.75, 10.18, 2.33], [7.53, 12.66, 1.6], [2.77, 8.43, 7.52], [5.66, 14.87, 14.04], [9.27, 6.57, 1.72], [0.63, 9.5, 9.56], [13.74, 7.86, 12.46], [11.48, 10.49, 10.25], [1.44, 14.24, 13.74]]}}, "density": {"method": "The volume that VASP's r²SCAN+rVV10 gave after the learned potential's quench.", "known_error": "It was about 4% under the measured density in 32 chalcogenide glasses and films.", "g_per_cm3": 4.67}, "thermal_conductivity": {"method": "Calculated by the harmonic theory of Allen and Feldman, in r²SCAN+rVV10 without spin, by our plane-wave PAW DFT code. That relaxed the cell's atoms again at its volume, to 0.003 eV/Å, and found its force constants by perturbation theory, at 300 eV and Γ. They were interpolated to 4×4×4 wavevectors, with the long-ranged forces of the Born charges. A mode's diffusivity sums its couplings to the others by the heat flux, and we gave that sum's delta function a Gaussian's standard deviation of 0.34 meV, which is four spacings of the lower half of the modes. The modes have Bose–Einstein statistics, and the structure is frozen at every temperature. Anharmonicity, the long free paths of sound waves, any electrons' heat and a film's interfaces are left out.", "known_error": "It usually reads low, and it failed its check on changes. For about 35 chalcogenide glasses and films at room temperature, it gave a median of about 0.75 of the measured value, and 0.6 to 1.15 for eight in ten. Most bulk selenides read about 0.7, as did Ge₂Sb₂Te₅, the best-measured film, while one laboratory's films and two Te-rich glasses mostly read high. It followed the changes among bulk Ge–Ga–Se glasses, but among like tellurides it did worse than assuming none. Other temperatures are unchecked, and many such glasses soften or crystallise below 600 K.", "at_300_k_w_per_m_k": 0.131, "along_x_y_and_z_at_300_k_w_per_m_k": [0.118, 0.142, 0.132], "by_temperature_w_per_m_k": {"100 K": 0.122, "150 K": 0.127, "200 K": 0.129, "250 K": 0.13, "300 K": 0.131, "400 K": 0.131, "500 K": 0.131, "600 K": 0.132}}, "dielectric_response": {"method": "Perturbation theory in r²SCAN+rVV10 by our DFT code, on one shifted k-point, with the ions' part from the harmonic modes at Γ. One soft mode can dominate that part in a cell.", "known_error": "These weren't checked against measurements, and defect levels in a quenched cell's gap can inflate them. In 99 chalcogenide cells the electronic constant was a median 6% above that of a method in VASP, and the static one 9%. In this cell, the program warned that the k-points may be too few for this response.", "electronic_dielectric_constant": 10.4, "static_dielectric_constant": 15.2, "mean_born_charges_e": {"Ge": 2.17, "Se": -1.62, "Si": 2.48, "Te": -0.58}}, "run_times": ["r²SCAN+rVV10 relaxation, perturbation theory with a field and Allen–Feldman sums in our DFT code (100 atoms): 2,857 s on 16 vCPUs (AMD EPYC)."]}